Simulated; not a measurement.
{"formula": "Sc12Mn5C15", "space_group": "P-62m", "property": "electric field gradients and quadrupole couplings", "method": {"name": "r²SCAN", "program": "dft", "known_error": "In our tests on 74 crystals, none a known magnet or with a U, 83 quadrupole couplings lay typically 10% from the measured ones, but small ones can be far off, and in four salts with nearly degenerate d orbitals Fe's Mössbauer splittings were mostly 1.6 to 3 times too large."}, "notes": ["The gradients are for atoms at rest. Vzz is the tensor's principal value of largest size. A coupling is the size of eQVzz/h, for the isotope's tabulated quadrupole moment Q (Stone, IAEA, INDC(NDS)-0833, 2021). A site's number counts its element's sites in the structure's order.", "The gradients are those of the magnetic state, whose order, uneven filling of the orbitals or slight distortion can give a site a gradient or an asymmetry that the structure's symmetry forbids. Where it makes a site's atoms differ, the largest is given. An NQR line leaves out the hyperfine field of that order, which would split it.", "The remaining notes are on the crystal's structure and ground state.", "r²SCAN can give a metal moments that are too large, or that the real one lacks, and can choose the wrong order."], "values": {"sites": {"Sc1": {"Vzz_1e21_V_per_m2": -4.62, "asymmetry": 0.15, "Vzz_axis": "along c (towards a neighbouring C)", "isotope": "45Sc", "quadrupole_coupling_size_MHz": 24.6, "highest_NQR_line_MHz": 5.25}, "Sc2": {"Vzz_1e21_V_per_m2": 1.93, "asymmetry": 0.75, "Vzz_axis": "at right angles to c", "isotope": "45Sc", "quadrupole_coupling_size_MHz": 10.3, "highest_NQR_line_MHz": 2.07}, "Sc3": {"Vzz_1e21_V_per_m2": 2.32, "asymmetry": 0.02, "Vzz_axis": "at right angles to c", "isotope": "45Sc", "quadrupole_coupling_size_MHz": 12.3, "highest_NQR_line_MHz": 2.64}, "Mn1": {"Vzz_1e21_V_per_m2": 7.39, "asymmetry": 0.0, "isotope": "55Mn", "quadrupole_coupling_size_MHz": 58.9, "highest_NQR_line_MHz": 17.7}, "Mn2": {"Vzz_1e21_V_per_m2": 11.8, "asymmetry": 0.4, "isotope": "55Mn", "quadrupole_coupling_size_MHz": 94.4, "highest_NQR_line_MHz": 27.5}, "C1": {"Vzz_1e21_V_per_m2": 1.2, "asymmetry": 0.03}, "C2": {"Vzz_1e21_V_per_m2": -3.1, "asymmetry": 0.5}, "C3": {"Vzz_1e21_V_per_m2": -4.27, "asymmetry": 0.35}, "C4": {"Vzz_1e21_V_per_m2": -2.34, "asymmetry": 0.07}}}, "structure": {"cell": {"a": 10.036, "c": 4.683}, "sites": [["Sc", "3f", 0.2135, 0, 0], ["Sc", "3f", 0.5626, 0, 0], ["Sc", "6k", 0.1839, 0.4531, 0.5], ["Mn", "2c", "1/3", "2/3", 0], ["Mn", "3g", 0.8457, 0, 0.5], ["C", "3g", 0.2131, 0, 0.5], ["C", "3g", 0.5339, 0, 0.5], ["C", "3g", 0.666, 0, 0.5], ["C", "6j", 0.1934, 0.4698, 0]], "relaxed_in": "r²SCAN", "starting_structure": "a calculated one from the Alexandria database"}, "ground_state": {"method": "r²SCAN", "program": "dft", "energy_above_hull_meV_per_atom": 72, "magnetic_order": "ferrimagnetic"}, "notes_on_the_results": {"notes": ["At Mn1, Mn2, C1, C2, C3 and C4, a coarser mesh of k-points may change the gradient by up to a quarter, or by 0.04 × 10²¹ V/m² where it is small."]}, "run_times": {"this_property": ["r²SCAN single point with electric field gradients, 2 runs (32 atoms, spin-polarised): 40 s (144 k-points) and 2.5 min (275 k-points) on 16 vCPUs."]}}